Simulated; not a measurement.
{"formula": "Na4FeSbO6", "space_group": "C2", "property": "magnetic ground state among collinear orders", "method": {"name": "r²SCAN+U (U = 2.5 eV on Fe)", "program": "dft", "known_error": "On oxides and halides with a U in our tests, it told rightly whether a magnet has a net moment or is an antiferromagnet in 158 of 184, missed measured ordered moments by 0.3 μB on average, and gave an order to 10 of 11 that really have none. Its competing phases and elements may have used any of our builds. Put on one zero, their energies agreed within 0.13 meV per atom in nine of ten, but about one magnetic run in fifty ended in another state."}, "notes": ["The moments are spins alone, and a site's is that within a sphere whose radius is about 0.4 of its atom's shortest bond.", "A label such as O1 counts that element's sites, in the structure's order.", "The values with spin–orbit coupling rest on a further run, with no atom moved and the spins started along c. All the others leave it out.", "In our tests on oxides, the gap in r²SCAN with a U missed measured ones by 0.5 eV on average, and was about as often too wide as too narrow."], "caution": "Some of these results are doubtful; see the notes after them.", "values": {"magnetic_order": "antiferromagnetic", "kind_of_order_is_decided_in_this_method": true, "net_moment_μB_per_formula_unit": 0.0, "site_moments_μB": {"Fe": [4.03, -4.03], "O1": [0.09, -0.09], "O2": [0.1, -0.1], "O3": [0.1, -0.1]}, "with_spin_orbit": {"sizes_of_spin_moments_μB": {"Fe": 4.02}}, "without_it_on_the_same_k_points": {"sizes_of_spin_moments_μB": {"Fe": 4.03}}, "list_of_orders": [{"order": "the ground state's order (spins opposed in 2/3 of the Fe–Fe pairs at 5.42 Å, none at 5.70 Å and all at 6.47 Å)", "energy_meV_per_magnetic_atom": -2.9}, {"order": "spins opposed in 2/3 of the Fe–Fe pairs at 5.42 Å, all at 5.70 Å and all at 6.47 Å", "energy_meV_per_magnetic_atom": -2.7}, {"order": "spins opposed in 2/3 of the Fe–Fe pairs at 5.42 Å, all at 5.70 Å and none at 6.47 Å", "energy_meV_per_magnetic_atom": -2.6}, {"order": "spins opposed in 2/3 of the Fe–Fe pairs at 5.42 Å, none at 5.70 Å and none at 6.47 Å", "energy_meV_per_magnetic_atom": -2.5}, {"order": "parallel spins", "energy_meV_per_magnetic_atom": 0}]}, "structure": {"cell": {"a": 5.424, "b": 9.38, "c": 5.696, "beta": 108.94}, "sites": [["Na", "2a", 0, 0, 0], ["Na", "2a", 0, 0.3158, 0], ["Na", "2a", 0, 0.6643, 0], ["Na", "2b", 0, 0.1589, 0.5], ["Fe", "2b", 0, 0.8269, 0.5], ["Sb", "2b", 0, 0.4918, 0.5], ["O", "4c", 0.199, 0.6548, 0.7086], ["O", "4c", 0.2496, 0.8469, 0.2914], ["O", "4c", 0.2369, 0.475, 0.293]], "relaxed_in": "r²SCAN+U (U = 2.5 eV on Fe)", "starting_structure": "a guess, made by putting other elements into another crystal's structure, and relaxing or resizing it with learned potentials"}, "ground_state": {"method": "r²SCAN+U", "program": "dft", "energy_above_hull_meV_per_atom": 0}, "notes_on_the_results": {"notes": ["By their coarse meshes of k-points, the list's energies can be several meV off.", "Spins are opposed in 2/3 of the Fe–Fe pairs at 5.42 Å and in none at 5.70 Å. The spins form alternating (110) layers, 4.5 Å apart.", "This is the lowest state found from seven collinear starts. The list's distances and energies, per Fe, are from rougher runs with fewer k-points, on the structure relaxed from parallel spins. With the full k-points, and relaxed only where that promised a gain, this state lies 2.9 meV per Fe below parallel spins. Relaxing this order promised next to no gain, so its structure is the one to which the parallel start relaxed. The list leaves out further states, from −0.4 up."]}}